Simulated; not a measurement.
{"step": "(CH3)2NNH2* → N(CH3)2* + NH2*", "covered_by": "F*, 12 in the cell, or 10.7 a nm²", "face": "Mo(110)", "about": "Part of a network of reactions for the thermal atomic layer deposition of Mo on itself. The slab was cut from the crystal at rev-vdW-DF2's lattice (a = 3.149 Å), and is 6.7 Å thick, with its lowest 50% of atoms held. In rev-vdW-DF2's tests of this slab with Cl, CO and an adatom, a finer k-mesh than the energies' moved an energy of adsorption by up to 0.03 eV (1.5%), a wider cell (where the site was the same) by 0.02 eV (0.8%), and more held layers by 0.02 eV (0.9%), where the percentages are of those energies' mean size. ", "method": "Plane-wave PAW DFT in our DFT code. rev-vdW-DF2 made the structures and vibrations, from starts that learned potentials proposed, and r²SCAN+rVV10, optB88-vdW and RPBE are single points on those structures. optB88-vdW is close kin to rev-vdW-DF2, so their agreement shows little. RPBE has no dispersion, so it binds large fragments too weakly, to the slab and to each other. A star marks what is adsorbed. Energies are electronic, with no zero-point energy unless they say so. PET-MAD ran with D3 dispersion. The slab is Mo64, with its lowest 32 atoms held, in a cell of 1.12 nm² by 25 Å, with a dipole correction. Its k-mesh is 2×2 shifted for structures and 3×3 for energies, which are extrapolated from a Gaussian smearing of 0.2 eV. Each energy had a search for lower electronic states. rev-vdW-DF2's also tested for a magnet, and the other methods have spin only where it found one. In a bond or a structure the slab's atoms are marked (s) and the layer's (l), and z is from the slab's highest atom under the layer alone. Atoms count as bonded within 1.22 times the sum of their covalent radii plus 0.1 Å, and hollows of different stacking aren't told apart. Wavenumbers are with the slab held still, so by the reduced mass the stretch of a bond to one of its atoms is too low, by up to about half where that atom is much the lighter. The layer is held still too, so the stretch of a heavy atom's bond to one of its light atoms can be several times too low. The layer's copies are spectators, and whatever the equation names is added to them. Every structure has that same count, which stay whole on the slab but are arranged anew, and its energy is taken against the layer alone, as its own search arranged it, which needn't be the lowest way. What is added can squeeze the spectators into the rest of a small cell, which can cost more than on a wide face at this coverage. Only a metal atom that is added, bare or in a complex, may bond to spectators, and not if one of its ligands is their like. Any other bond to one counts as another species, and so as another step. Whether such a layer would form, or last at a process's temperature, isn't tested here. Each reactant and product is at its lowest found, in a cell of its own with the whole layer.", "the_layer_alone_in_rev-vdW-DF2": {"copies_by_their_bonds": {"F to 3 Mo": 8, "F to 2 Mo": 4}}, "search": "The learned potential PET-MAD began 18 scans and 40 guesses with the bonds half made, tried tops in 112 further arrangements of the spectators, and refined the lowest. DFT tried 3 of its lowest paths, and a lower one may exist. Moves between sites, of the spectators too, are taken to be faster than the step.", "known_errors": ["Against 15 barriers of small molecules on Ru, Rh, Ir and NiAl, derived from measurements (three are those of functionals that match molecular beams, one of them RPBE), the mean absolute error was 0.41 eV (46% of the mean size) in rev-vdW-DF2, 0.50 (55%) in r²SCAN+rVV10, 0.35 (39%) in optB88-vdW and 0.16 (18%) in RPBE. On average rev-vdW-DF2 put the 7 from the gas 0.56 eV (77%) too low, the 5 splittings on the surface 0.29 eV (31%) too low and the 3 recombinations 0.28 eV (22%) too high. In rev-vdW-DF2, 29 differences between them of over 0.2 eV (0.87 on average) were 58% off, and 86% had the right sign. So rev-vdW-DF2 missed our pass mark (0.2 eV and 25%, with differences under 50% off and 85% right in sign). RPBE met it. Trends between faces are barely tested. No measured case had a halogen, a precursor or a large ligand, or was on Mo or a silicide.", "That check is of clean faces. Among spectators only two values were checked, water's binding among O on Ru and CO's barrier to burning among O on Rh (with 0.44 of a layer, against the measured 0.5), and the mean absolute error was 0.18 eV (20% of the mean size) in rev-vdW-DF2, 0.33 (37%) in r²SCAN+rVV10, 0.18 (21%) in optB88-vdW and 0.27 (30%) in RPBE. These are too few for a pass.", "A lower arrangement may exist. A fragment that is no step's reactant has seldom had such a start.", "Of 161 random states and tops on covered faces, a search twice as long from another seed found one lower by over 0.1 eV for 29 (18%), by 1.12 eV at most, and only a higher one for 25. It found one for 1 of the 2 that had none.", "In 14 random cases with no spin in the narrower cells, VASP's r²SCAN+rVV10 gave the saddles' heights over their two ends within 0.008 eV of this program's on average (1.0% of their mean size), and 0.04 eV at worst."], "outcome": "The top is a saddle that was converged on DFT's forces, with a negative curvature along its mode. DFT relaxations from its two sides gave the structures before and after it. Those could stop at 0.05 eV/Å, so either may be a shelf and no true minimum.", "top_above_the_reactants_eV": {"covered": {"rev-vdW-DF2": 0.57, "r²SCAN+rVV10": 0.64, "optB88-vdW": 0.56, "RPBE": 0.67, "range": "0.11 eV, 18% of their mean size (0.08 eV without RPBE)"}, "clean": {"rev-vdW-DF2": 0.34, "r²SCAN+rVV10": 0.45, "optB88-vdW": 0.29, "RPBE": 0.32}}, "top_above_the_free_molecule_eV": {"covered": {"rev-vdW-DF2": -1.46, "r²SCAN+rVV10": -1.48, "optB88-vdW": -1.57, "RPBE": -0.13, "range": "1.44 eV, 124% of their mean size (0.11 eV without RPBE)", "signs": "agree"}, "clean": {"rev-vdW-DF2": -1.44, "r²SCAN+rVV10": -1.52, "optB88-vdW": -1.51, "RPBE": -0.29}}, "rise_of_the_top_from_the_clean_face_eV": {"r²SCAN+rVV10": 0.04, "optB88-vdW": -0.06, "RPBE": 0.15, "signs": "differ"}, "rates": {"about": "By transition-state theory, at kT/h over the highest in free energy of the top and the two sides, with no tunnelling, diffusion or count of equivalent paths. Where two fragments meet, a constant is per site, and is to be multiplied by both coverages. The adsorbate's atoms vibrate harmonically on a rigid slab, with imaginary modes and those under 50 cm⁻¹ raised to that, which understates the entropy of what is loosely bound. They leave out the layer's own vibrations and the entropy of its arrangements. The products apart have no energy here, so no rise to them is counted.", "°C": [200, 300, 400], "forward": {"rev-vdW-DF2_zero_point_change_to_the_top_eV": -0.13, "rev-vdW-DF2_prefactor_over_the_top_at_300_°C_per_s": "2.2e+13", "log10_rate_constant_per_s": {"rev-vdW-DF2": [8.5, 9.4, 10.1], "r²SCAN+rVV10": [7.8, 8.9, 9.6], "optB88-vdW": [8.7, 9.6, 10.2], "RPBE": [7.4, 8.5, 9.3], "range": [1.3, 1.1, 0.9], "range_without_RPBE": [0.9, 0.7, 0.6]}}, "from_the_gas": {"about": "Of an ideal gas that is trapped at every collision, and then either leaves or takes this step, on 15 sites a nm². It assumes a free way to where the path begins, which may be a ready hole in the layer, so the real chance may be orders of magnitude lower.", "collisions_per_site_and_s_at_10_Pa": [10000.0, 9500.0, 8700.0], "log10_chance_per_collision_if_the_way_in_is_free": {"rev-vdW-DF2": [0.0, 0.0, 0.0], "r²SCAN+rVV10": [0.0, 0.0, 0.0], "optB88-vdW": [0.0, 0.0, 0.0], "RPBE": [-4.1, -4.2, -4.2], "range": [4.1, 4.2, 4.2], "range_without_RPBE": [0.0, 0.0, 0.0]}}}, "in_rev-vdW-DF2": {"apart": {"(CH3)2NNH2*": "N to 1 Mo (×2)", "NH2*": "N to 2 Mo"}, "along_the_path": {"before": {"eV_against_the_top_on_the_structures_mesh": -0.41, "parting_N5–N10_Å": 1.49, "bonded": "N to 1 Mo (×2)"}, "top": {"eV_against_the_top_on_the_structures_mesh": 0.0, "parting_N5–N10_Å": 1.9, "bonded": "N to 1 Mo (×2)"}, "after": {"eV_against_the_top_on_the_structures_mesh": -1.98, "parting_N5–N10_Å": 4.13, "bonded": "N to 1 Mo; N to 2 Mo"}}, "at_the_top": {"bonds_to_the_slab_Å": {"N5–Mo(s)": [2.22], "N10–Mo(s)": [2.13]}, "own_bonds_Å": {"C1–N5": 1.47, "N5–C6": 1.47}, "bader_charge_e": -0.06, "bader_charges_e": {"C1": 0.29, "N5": -0.82, "C6": 0.29, "N10": -0.89}, "work_function_eV": {"the_layer_alone": 5.59, "with_it": 4.62}, "wavenumbers_cm-1": "456i 96 115 166 200 227 252 276 316 337 468 517 582 869 902 948 976 1058 1102 1116 1180 1373 1395 1406 1415 1420 1441 1447 2902 2918 2976 2979 2993 3092 3295 3411", "to_the_nearest_spectators_Å": ["H12–F(l) 1.99", "H11–F(l) 2.13", "H2–F(l) 2.17"], "structure_Å": "C1 0.00 0.00 3.19; H2 1.02 0.06 2.80; H3 -0.37 1.03 3.35; H4 0.01 -0.52 4.17; N5 -0.91 -0.68 2.25; C6 -2.16 -0.98 2.96; H7 -2.67 -0.04 3.19; H8 -1.95 -1.51 3.91; H9 -2.83 -1.59 2.34; N10 -0.10 -2.38 1.95; H11 0.76 -2.22 2.48; H12 -0.76 -2.98 2.46; Mo(s) -0.83 -0.29 0.07; Mo(s) 0.16 -2.84 -0.11; F(l) -2.26 -3.92 1.54; F(l) 2.47 -1.36 1.57; F(l) 2.02 1.38 1.40"}}, "doubts": ["The barrier to getting through the layer from the gas has no estimate here, and may be what limits this step."], "run_times": ["a search for a fragment's layers with the learned potential PET-MAD (90 atoms): 5,253 s on 16 vCPUs (AMD EPYC).", "anneals by molecular dynamics, and relaxations with a learned potential, and not DFT (76 atoms): 202 s on one shared H100.", "relaxations with a learned potential, and not DFT (76 atoms): 2 s on one shared H100.", "rev-vdW-DF2 relaxation of a slab in our DFT code, 5 runs (76 atoms): 44 to 72 s each on 16 vCPUs (AMD EPYC).", "rev-vdW-DF2 single point on a slab in our DFT code, with a search for lower electronic states, 4 runs (76 to 88 atoms): 30 to 388 s each on 16 vCPUs (AMD EPYC).", "a search for a fragment's poses with the learned potential PET-MAD (76 atoms): 251 s on 16 vCPUs (AMD EPYC).", "a search for a step's saddles with the learned potential PET-MAD, 2 runs (76 to 88 atoms): 866 to 1,495 s each on 16 vCPUs (AMD EPYC).", "a search for a fragment's poses among spectators with the learned potential PET-MAD (88 atoms): 506 s on 16 vCPUs (Intel Xeon).", "rev-vdW-DF2 search for a saddle and its ends in our DFT code, with the learned potential PET-MAD choosing the steps (88 atoms): 1,452 s on 16 vCPUs (AMD EPYC).", "r²SCAN+rVV10 single point on a slab in our DFT code, with a search for lower electronic states, 2 runs (76 to 88 atoms): 131 to 232 s each on 16 vCPUs (AMD EPYC).", "optB88-vdW single point on a slab in our DFT code, with a search for lower electronic states, 2 runs (76 to 88 atoms): 52 to 259 s each on 16 vCPUs (AMD EPYC, Intel Xeon).", "RPBE single point on a slab in our DFT code, with a search for lower electronic states, 2 runs (76 to 88 atoms): 58 to 64 s each on 16 vCPUs (AMD EPYC).", "rev-vdW-DF2 force constants of an adsorbate by finite differences in our DFT code, 2 runs (88 atoms): 595 to 843 s each on 16 vCPUs (AMD EPYC)."]}